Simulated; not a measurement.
{"formula": "Mn2(PO4)Cl", "space_group": "Pna2_1", "property": "band gap and magnetic moments under pressure", "method": {"name": "r²SCAN+U (U = 1.7 eV on Mn), from cells of slightly less and more volume with the shape and atoms relaxed, at 0 K", "program": "dft", "known_error": "In our tests of r²SCAN on nine mostly stiff crystals without moments, the gap's dE/d ln V was on average 1.0 eV from the measured one and its dE/dP 7 meV per GPa, though a soft crystal's error per GPa can be many times that, and those tests say nothing of a magnet's slopes."}, "notes": ["The remaining notes are on the crystal's structure and ground state.", "In our tests on oxides of divalent Mn or Ni, the gap in r²SCAN with a U was mostly too narrow, by up to 1.8 eV.", "r²SCAN+U can choose the wrong magnetic order, or give one to a crystal that really has none."], "caution": "Some of these results are doubtful; see the notes after them.", "values": {"gap_slope_with_pressure_meV_per_GPa": 11.7, "gap_slope_with_log_volume_eV": -0.91, "least_direct_gap_slope_with_log_volume_eV": -1.01, "log_moment_slope_with_log_volume": 0.07, "hydrostatic_bulk_modulus_GPa": 77.5}, "structure": {"cell": {"a": 11.416, "b": 8.097, "c": 4.916}, "sites": [["Mn", "4a", 0.1201, 0.1043, 0], ["Mn", "4a", 0.1241, 0.6539, 0.0039], ["P", "4a", 0.1637, 0.878, 0.4544], ["O", "4a", 0.0444, 0.8756, 0.3015], ["O", "4a", 0.1494, 0.8782, 0.7645], ["O", "4a", 0.2258, 0.0358, 0.355], ["O", "4a", 0.2287, 0.7227, 0.3544], ["Cl", "4a", 0.066, 0.3788, 0.2637]], "relaxed_in": "r²SCAN+U (U = 1.7 eV on Mn)", "starting_structure": "a measured one from the Crystallography Open Database"}, "ground_state": {"method": "r²SCAN+U", "program": "dft", "energy_above_hull_meV_per_atom": 0, "band_gap_eV": 4.19, "magnetic_order": "antiferromagnetic"}, "notes_on_the_results": {"notes": ["With 2% less and more volume (steps of 0.02 in ln V), and the shape and atoms relaxed, in the same magnetic order, the pressure changes by +1.61 and −1.49 GPa, which is a bulk modulus of 77.5 GPa. Each 1% of volume changes a by 0.26%, b by 0.39% and c by 0.36%.", "The r²SCAN+U gap changes by +16 meV when squeezed and by −20 meV when stretched, so dE/d ln V is −0.91 eV and dE/dP is 11.7 meV per GPa.", "The least direct gap changes by +19 meV when squeezed and by −22 meV when stretched, so its dE/d ln V is −1.01 eV and its dE/dP is 13.1 meV per GPa.", "The integral of the spin density's size, which is 1.22 μB per atom, changes by −0.14% when squeezed and by +0.14% when stretched, so d ln m/d ln V is 0.07.", "A slope of under 1 eV in the volume is within the method's error, so even its sign is unsure."]}, "run_times": {"this_property": ["r²SCAN+U relaxation in a fixed cell, 6 runs (32 atoms, 96 k-points, spin-polarised): from 84 s (2 steps) to 3.4 min (6 steps) on 16 vCPUs (AMD EPYC), summing to 15 min.", "r²SCAN+U single point with band energies, 3 runs (32 atoms, 96 k-points, spin-polarised): from 61 s (bands at 27 k-points) to 1.7 min (bands at 68 k-points) on 16 vCPUs (AMD EPYC), summing to 4.2 min.", "Together these used 5.1 vCPU-hours."]}}